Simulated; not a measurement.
{"material": "amorphous Si₀.₆Al₀.₄O₁.₈ on monolayer MoS₂", "family": "amorphous insulators on monolayer channels", "design": {"channel": "MoS2", "host": "Si", "guest": "Al", "share": 0.4, "nitrogen": 0}, "what": "one periodic stack of amorphous Si₀.₆Al₀.₄O₁.₈ and monolayer MoS₂, with two interfaces", "formula": "Al18Mo12H8O85S24Si27", "method": "A stack is periodic, with one perfect trigonal prismatic sheet of 12 formula units between the two faces of a film of the insulator. The film was melted and quenched alone by the learned potential PET-MAD, with every mass set to 25 u, and four hydrogens on each face, which extra anions balance (two H₂O in an oxide). Restraints kept it within 21 Å, the anions apart, and each hydrogen on an anion near its face. That potential, with D3's dispersion, laid the sheet on the film and set the stack's height. Then r²SCAN+rVV10 relaxed its atoms for up to about eight steps at Γ, and r²SCAN at one other k-point lined up the sheet and the film's middle by the potentials at their atoms. The insulator's edges are medians over 6 cells of the glass alone, which PET-MAD quenched and r²SCAN relaxed. They are from PBE0 with 1/ε∞ of exact exchange, in one snapshot of PET-MAD's zero-point and 300 K vibrations. The sheet is cut from the 2H crystal, as r²SCAN+rVV10 relaxes that. Its edges are the free sheet's in HSE06, each moved as spin–orbit coupling moves r²SCAN's. The code is our DFT code, but for the crystal, the spin–orbit shifts and the glass's ε∞, which are VASP's.", "check_against_measurements": {"summary": "This method failed its check, against 20 barriers for holes by photoemission on MoS₂ and WS₂ of one or more layers. A change of insulator was 1.31 eV off (root mean square), where 0.5 was allowed and predicting no change gives 1.28. The values were 1.0 eV off, and the worst, one each of TiO₂ and ZnO, 2.5 eV. Three changes of channel on silica were 0.95 eV off, against 0.57. Six conduction edges by internal photoemission were from 0.4 eV too low to 1.4 eV too high. These figures are from before hydrogen was tethered to the anions in the melt. The channel's gap, which the barrier for electrons subtracts, is unchecked, as are the density, the permittivity and the bonds.", "properties": {}}, "caveats": ["The barriers rest on the dipoles of the film's faces, which the potential and the assumed amount of hydrogen set, and the standard errors leave that out. The potential feels no long-range field, and nothing keeps a film unpolarised. So a stack's barriers are for the film's middle, between faces whose own can differ by 2 eV. An insulator that is grown on a sheet may meet it quite differently, and its screening of the sheet's gap isn't included.", "A stack has a gap if r²SCAN gives it over 0.3 eV at its one k-point. The others are averaged in, and the mean is unsound if they are the majority.", "By our own rule, a cell is partly crystallised if its cations' strongest Bragg peak is over half a perfect crystal's. Glassy ones have 0.15 to 0.4 of it, and some lie between.", "The hybrid's gaps of these glasses can miss those of real films by about 2 eV either way. Silica's is 9.9 eV against a measured 8.9 (Afanas'ev and Stesmans, 2000).", "The quick quench leaves defects in some films, such as molecules of water, or silicon with under four anions."], "against_photoemission": "This very pair wasn't compared. In the check's SiO₂ on monolayer MoS₂, the insulator's conduction edge over the channel's valence edge is 1.41 eV above one group's measured value. In the check's SiO₂ on multilayer MoS₂, the insulator's conduction edge over the channel's valence edge is 0.97 eV above one group's measured value. This design may miss by another amount.", "this_stack": {"electron_barrier_ev": 2.896, "hole_barrier_ev": 3.721, "r2scan_gap_at_one_k_point_ev": 2.103}, "mean_of_all_stacks": {"electron_barrier_ev": 2.499, "hole_barrier_ev": 4.121, "percent_with_a_gap": 100.0}, "partly_crystallised": false, "strongest_bragg_peak_of_the_cations": 0.221, "closest_pair_across_without_hydrogen": {"atoms": "S–O", "angstrom": 2.91}, "hydrogens_on_no_anion": 0, "oxygens_with_two_or_more_hydrogens": 1, "silicons_with_under_four_anions": 0, "quench_ps": 14.1, "structure_from_learned_potential": {"lattice_angstrom": [[11.0, 0.0, 0.0], [-5.5, 9.526, 0.0], [0.0, 0.0, 27.226]], "sites_fractional": [["Mo", 0.1681, 0.6684, 0.0464], ["S", 0.8359, 0.3359, 0.9895], ["S", 0.837, 0.3367, 0.1036], ["Mo", 0.3358, 0.0038, 0.0465], ["S", 0.0018, 0.6697, 0.9895], ["S", 0.0026, 0.6693, 0.1039], ["Mo", 0.1705, 0.1698, 0.0468], ["S", 0.8363, 0.8348, 0.9901], ["S", 0.8369, 0.8363, 0.1045], ["Mo", 0.3367, 0.5028, 0.0469], ["S", 0.0039, 0.1696, 0.9897], ["S", 0.0037, 0.1705, 0.1036], ["Mo", 0.5023, 0.8351, 0.0466], ["S", 0.1704, 0.5025, 0.9895], ["S", 0.1696, 0.5034, 0.1037], ["Mo", 0.503, 0.3361, 0.047], ["S", 0.1688, 0.0026, 0.9896], ["S", 0.1697, 0.0032, 0.1039], ["Mo", 0.6696, 0.669, 0.0473], ["S", 0.3373, 0.3369, 0.9899], ["S", 0.3368, 0.3369, 0.1041], ["Mo", 0.838, 0.0022, 0.0468], ["S", 0.5033, 0.6688, 0.9898], ["S", 0.5021, 0.6696, 0.1042], ["Mo", 0.6693, 0.1702, 0.0469], ["S", 0.335, 0.836, 0.99], ["S", 0.3352, 0.8364, 0.1025], ["Mo", 0.8358, 0.5027, 0.0467], ["S", 0.5032, 0.1703, 0.9897], ["S", 0.5024, 0.1694, 0.104], ["Mo", 0.0028, 0.836, 0.047], ["S", 0.669, 0.5028, 0.9898], ["S", 0.6695, 0.5021, 0.1042], ["Mo", 0.0035, 0.3363, 0.0465], ["S", 0.6712, 0.0036, 0.9906], ["S", 0.6701, 0.0025, 0.1033], ["Si", 0.0148, 0.0555, 0.5304], ["Al", 0.3413, 0.9203, 0.4583], ["O", 0.9958, 0.0245, 0.4701], ["O", 0.7262, 0.3023, 0.4775], ["O", 0.6639, 0.5833, 0.2226], ["O", 0.9752, 0.1872, 0.2987], ["Si", 0.6649, 0.5126, 0.6375], ["O", 0.0694, 0.647, 0.8213], ["Al", 0.7905, 0.0499, 0.7616], ["Si", 0.7407, 0.2167, 0.2276], ["Si", 0.0905, 0.6865, 0.6111], ["O", 0.188, 0.6671, 0.266], ["O", 0.1651, 0.0659, 0.2934], ["Si", 0.368, 0.4301, 0.6645], ["O", 0.2189, 0.9265, 0.4924], ["O", 0.8845, 0.2294, 0.7634], ["O", 0.269, 0.0517, 0.6863], ["Si", 0.9086, 0.5449, 0.8065], ["O", 0.8329, 0.3069, 0.6793], ["O", 0.2644, 0.1914, 0.4498], ["O", 0.6049, 0.444, 0.8585], ["O", 0.4398, 0.2297, 0.3446], ["O", 0.2266, 0.2867, 0.6551], ["O", 0.0984, 0.0011, 0.8416], ["O", 0.8806, 0.9577, 0.7887], ["O", 0.1818, 0.161, 0.5397], ["O", 0.6989, 0.3912, 0.6199], ["O", 0.9427, 0.7576, 0.4611], ["O", 0.6464, 0.7075, 0.305], ["Si", 0.7887, 0.1445, 0.5689], ["O", 0.9034, 0.1048, 0.5446], ["O", 0.4955, 0.7143, 0.3807], ["O", 0.3841, 0.4037, 0.5115], ["O", 0.0885, 0.8771, 0.7605], ["Si", 0.0196, 0.2296, 0.2345], ["O", 0.6898, 0.4006, 0.3942], ["O", 0.0941, 0.4451, 0.7155], ["Al", 0.0537, 0.9594, 0.2406], ["O", 0.6666, 0.9797, 0.8125], ["Si", 0.3502, 0.5304, 0.5163], ["O", 0.0603, 0.1171, 0.2165], ["Si", 0.569, 0.446, 0.7425], ["O", 0.1396, 0.8685, 0.224], ["Si", 0.0484, 0.9941, 0.7852], ["O", 0.2051, 0.7505, 0.7234], ["O", 0.366, 0.8375, 0.2062], ["Al", 0.9121, 0.821, 0.6143], ["O", 0.1257, 0.1319, 0.752], ["O", 0.9923, 0.4683, 0.437], ["O", 0.5668, 0.1695, 0.8474], ["O", 0.2887, 0.5142, 0.3106], ["O", 0.981, 0.5374, 0.6346], ["O", 0.501, 0.4732, 0.6285], ["Al", 0.1623, 0.8798, 0.6991], ["Si", 0.5857, 0.1746, 0.4982], ["O", 0.188, 0.4826, 0.5014], ["O", 0.4423, 0.2522, 0.2444], ["Al", 0.2052, 0.6059, 0.6924], ["O", 0.775, 0.6526, 0.6103], ["O", 0.6615, 0.4421, 0.3029], ["O", 0.0678, 0.7025, 0.5553], ["Si", 0.8904, 0.279, 0.3234], ["O", 0.0595, 0.2656, 0.4439], ["O", 0.6782, 0.7272, 0.857], ["O", 0.87, 0.3117, 0.5809], ["Al", 0.3195, 0.4428, 0.3614], ["O", 0.6157, 0.0619, 0.2112], ["Al", 0.0802, 0.1261, 0.3311], ["O", 0.3477, 0.5695, 0.6725], ["Si", 0.1087, 0.4303, 0.4492], ["Al", 0.5192, 0.998, 0.8319], ["Si", 0.5805, 0.3801, 0.3529], ["O", 0.2422, 0.702, 0.6315], ["O", 0.3543, 0.8962, 0.8098], ["O", 0.509, 0.9124, 0.8926], ["O", 0.7453, 0.0677, 0.6206], ["Si", 0.7132, 0.7331, 0.2492], ["O", 0.5734, 0.5626, 0.7798], ["Si", 0.6703, 0.596, 0.8293], ["Si", 0.7219, 0.9359, 0.6536], ["O", 0.8536, 0.0068, 0.8917], ["O", 0.341, 0.9571, 0.2874], ["O", 0.645, 0.8164, 0.2191], ["O", 0.5105, 0.4952, 0.3675], ["O", 0.8264, 0.6348, 0.8096], ["O", 0.5936, 0.334, 0.7731], ["O", 0.4495, 0.6532, 0.4763], ["O", 0.0181, 0.0239, 0.3861], ["Si", 0.616, 0.6789, 0.3621], ["O", 0.7108, 0.3378, 0.2099], ["O", 0.7576, 0.2238, 0.2873], ["O", 0.8834, 0.2195, 0.2082], ["O", 0.4084, 0.3689, 0.7168], ["O", 0.7521, 0.7644, 0.395], ["O", 0.0609, 0.8024, 0.6428], ["Al", 0.8102, 0.36, 0.4215], ["O", 0.0149, 0.4378, 0.3123], ["Al", 0.9081, 0.8647, 0.4267], ["O", 0.8105, 0.4025, 0.8386], ["Si", 0.1138, 0.1592, 0.4271], ["Al", 0.0515, 0.8083, 0.5109], ["O", 0.6769, 0.52, 0.6976], ["O", 0.8403, 0.2512, 0.3783], ["O", 0.9811, 0.9018, 0.5544], ["Si", 0.1621, 0.513, 0.2805], ["O", 0.1961, 0.2627, 0.3701], ["O", 0.4599, 0.2113, 0.5167], ["O", 0.319, 0.7734, 0.4293], ["Al", 0.7596, 0.903, 0.8425], ["Si", 0.9287, 0.3628, 0.7288], ["O", 0.5751, 0.808, 0.6339], ["O", 0.6433, 0.105, 0.5401], ["O", 0.376, 0.5966, 0.569], ["O", 0.8594, 0.9179, 0.647], ["Si", 0.3881, 0.6783, 0.4258], ["Si", 0.3279, 0.2362, 0.5061], ["O", 0.7067, 0.9664, 0.7098], ["Al", 0.3529, 0.1193, 0.2951], ["Al", 0.2394, 0.1841, 0.7026], ["Al", 0.4075, 0.6928, 0.6201], ["O", 0.8791, 0.8427, 0.253], ["Si", 0.2552, 0.8328, 0.2472], ["Al", 0.1892, 0.792, 0.7885], ["O", 0.9011, 0.4845, 0.7516], ["O", 0.1342, 0.3969, 0.2361], ["O", 0.5075, 0.0536, 0.4573], ["Al", 0.6292, 0.4168, 0.2414], ["Si", 0.8408, 0.3824, 0.628], ["O", 0.2571, 0.513, 0.4107], ["Si", 0.6398, 0.3292, 0.8313], ["H", 0.6411, 0.989, 0.2154], ["H", 0.4462, 0.9319, 0.2024], ["H", 0.5447, 0.7622, 0.2142], ["H", 0.4044, 0.2174, 0.2121], ["H", 0.5838, 0.9573, 0.9172], ["H", 0.4213, 0.8687, 0.911], ["H", 0.8783, 0.1038, 0.8912], ["H", 0.0471, 0.0201, 0.8666]]}, "structure_after_r2scan": {"lattice_angstrom": [[11.0, 0.0, 0.0], [-5.5, 9.526, 0.0], [0.0, 0.0, 27.226]], "sites_fractional": [["Mo", 0.1596, 0.6629, 0.0456], ["S", 0.8274, 0.3308, 0.9886], ["S", 0.8282, 0.3309, 0.1031], ["Mo", 0.3276, 0.998, 0.0456], ["S", 0.9932, 0.6637, 0.9885], ["S", 0.9943, 0.6635, 0.1037], ["Mo", 0.1617, 0.1646, 0.046], ["S", 0.8279, 0.8295, 0.989], ["S", 0.8287, 0.8309, 0.104], ["Mo", 0.3278, 0.4977, 0.0462], ["S", 0.9956, 0.1648, 0.9888], ["S", 0.9952, 0.1645, 0.1032], ["Mo", 0.494, 0.83, 0.0458], ["S", 0.1611, 0.4967, 0.9885], ["S", 0.1606, 0.4975, 0.1035], ["Mo", 0.4948, 0.3311, 0.0461], ["S", 0.1604, 0.9974, 0.9885], ["S", 0.1617, 0.998, 0.1035], ["Mo", 0.6613, 0.6641, 0.0466], ["S", 0.3285, 0.3315, 0.9888], ["S", 0.3281, 0.3309, 0.1037], ["Mo", 0.8294, 0.9971, 0.046], ["S", 0.4949, 0.6635, 0.9888], ["S", 0.4939, 0.6644, 0.1038], ["Mo", 0.6611, 0.1646, 0.0462], ["S", 0.326, 0.8297, 0.9886], ["S", 0.3264, 0.8303, 0.1021], ["Mo", 0.8274, 0.4974, 0.0461], ["S", 0.4951, 0.165, 0.9885], ["S", 0.4939, 0.1637, 0.1036], ["Mo", 0.9945, 0.8304, 0.0463], ["S", 0.6612, 0.4982, 0.9888], ["S", 0.6611, 0.4969, 0.1037], ["Mo", 0.9944, 0.3307, 0.0459], ["S", 0.663, 0.9984, 0.9895], ["S", 0.6616, 0.9965, 0.1029], ["Si", 0.0164, 0.0562, 0.5305], ["Al", 0.3426, 0.9212, 0.4592], ["O", 0.9982, 0.0262, 0.4703], ["O", 0.7282, 0.304, 0.4774], ["O", 0.6655, 0.5879, 0.2231], ["O", 0.9774, 0.1899, 0.2991], ["Si", 0.6668, 0.5131, 0.6373], ["O", 0.0718, 0.648, 0.8212], ["Al", 0.7928, 0.0507, 0.7624], ["Si", 0.7442, 0.2222, 0.228], ["Si", 0.0918, 0.6873, 0.6113], ["O", 0.1904, 0.6703, 0.2672], ["O", 0.1684, 0.0703, 0.2935], ["Si", 0.3694, 0.4291, 0.6643], ["O", 0.2206, 0.9271, 0.4934], ["O", 0.8852, 0.2302, 0.7639], ["O", 0.2721, 0.0518, 0.6865], ["Si", 0.9109, 0.546, 0.8064], ["O", 0.8331, 0.307, 0.6796], ["O", 0.2669, 0.1922, 0.45], ["O", 0.607, 0.4441, 0.858], ["O", 0.4414, 0.2347, 0.3446], ["O", 0.2285, 0.2853, 0.655], ["O", 0.1006, 0.9995, 0.8413], ["O", 0.8824, 0.9574, 0.7885], ["O", 0.1834, 0.1616, 0.5399], ["O", 0.7014, 0.3923, 0.6194], ["O", 0.9446, 0.7596, 0.4611], ["O", 0.6484, 0.712, 0.3052], ["Si", 0.7901, 0.1446, 0.5692], ["O", 0.9045, 0.1048, 0.5448], ["O", 0.4974, 0.7174, 0.3809], ["O", 0.3852, 0.4047, 0.5118], ["O", 0.0901, 0.8767, 0.7601], ["Si", 0.0224, 0.2331, 0.2348], ["O", 0.6933, 0.4027, 0.394], ["O", 0.0949, 0.444, 0.7154], ["Al", 0.0566, 0.9631, 0.2409], ["O", 0.6703, 0.981, 0.8137], ["Si", 0.353, 0.5325, 0.5163], ["O", 0.0628, 0.1204, 0.2169], ["Si", 0.5714, 0.446, 0.7423], ["O", 0.1429, 0.8723, 0.2247], ["Si", 0.0501, 0.9936, 0.785], ["O", 0.2062, 0.7501, 0.7231], ["O", 0.3696, 0.8409, 0.2077], ["Al", 0.914, 0.8221, 0.6144], ["O", 0.1281, 0.1317, 0.7519], ["O", 0.9949, 0.4701, 0.437], ["O", 0.5685, 0.1698, 0.8472], ["O", 0.292, 0.5167, 0.3111], ["O", 0.9829, 0.5385, 0.6352], ["O", 0.5025, 0.4727, 0.6284], ["Al", 0.1644, 0.8799, 0.699], ["Si", 0.5879, 0.1768, 0.4984], ["O", 0.191, 0.4858, 0.5015], ["O", 0.4463, 0.2553, 0.2445], ["Al", 0.2049, 0.6048, 0.6922], ["O", 0.7767, 0.6538, 0.6104], ["O", 0.6642, 0.4465, 0.303], ["O", 0.0684, 0.7029, 0.5555], ["Si", 0.8932, 0.2814, 0.3238], ["O", 0.0624, 0.2675, 0.4448], ["O", 0.6795, 0.7272, 0.8566], ["O", 0.8732, 0.3114, 0.5818], ["Al", 0.3226, 0.4445, 0.3616], ["O", 0.6186, 0.0686, 0.2108], ["Al", 0.0825, 0.1286, 0.3314], ["O", 0.3476, 0.5675, 0.6722], ["Si", 0.1114, 0.4321, 0.4493], ["Al", 0.5213, 0.9982, 0.8322], ["Si", 0.5837, 0.384, 0.353], ["O", 0.2437, 0.7023, 0.6314], ["O", 0.3575, 0.8974, 0.8087], ["O", 0.5025, 0.9099, 0.8926], ["O", 0.7442, 0.0654, 0.6204], ["Si", 0.7156, 0.7379, 0.2493], ["O", 0.5758, 0.5627, 0.7793], ["Si", 0.6721, 0.5961, 0.8291], ["Si", 0.7232, 0.9359, 0.6543], ["O", 0.8669, 0.0043, 0.8909], ["O", 0.3434, 0.9607, 0.2886], ["O", 0.6487, 0.8223, 0.2194], ["O", 0.514, 0.499, 0.3678], ["O", 0.8285, 0.6356, 0.8095], ["O", 0.5969, 0.3345, 0.7727], ["O", 0.4521, 0.6543, 0.4761], ["O", 0.0211, 0.0258, 0.3864], ["Si", 0.6184, 0.6828, 0.3622], ["O", 0.7161, 0.3446, 0.2107], ["O", 0.7606, 0.2277, 0.2877], ["O", 0.8867, 0.2242, 0.2088], ["O", 0.4106, 0.3686, 0.7167], ["O", 0.7542, 0.7675, 0.3954], ["O", 0.062, 0.803, 0.6429], ["Al", 0.813, 0.3615, 0.4215], ["O", 0.0185, 0.4402, 0.3132], ["Al", 0.9107, 0.8672, 0.4267], ["O", 0.8131, 0.4035, 0.8383], ["Si", 0.1166, 0.1614, 0.4273], ["Al", 0.0523, 0.8087, 0.511], ["O", 0.6792, 0.52, 0.6974], ["O", 0.843, 0.2524, 0.3788], ["O", 0.9824, 0.9025, 0.5545], ["Si", 0.1653, 0.5163, 0.2812], ["O", 0.1975, 0.265, 0.3706], ["O", 0.4622, 0.2134, 0.5171], ["O", 0.3199, 0.7741, 0.4305], ["Al", 0.7635, 0.9033, 0.8429], ["Si", 0.9296, 0.363, 0.729], ["O", 0.5763, 0.8059, 0.6355], ["O", 0.6455, 0.1076, 0.5404], ["O", 0.3802, 0.5996, 0.569], ["O", 0.8613, 0.919, 0.6473], ["Si", 0.3898, 0.6797, 0.4259], ["Si", 0.3296, 0.2373, 0.5063], ["O", 0.7093, 0.9679, 0.7104], ["Al", 0.3559, 0.1236, 0.2951], ["Al", 0.2426, 0.1841, 0.7028], ["Al", 0.409, 0.6924, 0.6207], ["O", 0.8818, 0.847, 0.2537], ["Si", 0.2582, 0.8363, 0.2482], ["Al", 0.1915, 0.7925, 0.7882], ["O", 0.9031, 0.4859, 0.7514], ["O", 0.1371, 0.4002, 0.2368], ["O", 0.5084, 0.0548, 0.4578], ["Al", 0.6321, 0.4219, 0.2415], ["Si", 0.8428, 0.3832, 0.6283], ["O", 0.2595, 0.5144, 0.411], ["Si", 0.6424, 0.3297, 0.8311], ["H", 0.6441, 0.9955, 0.2144], ["H", 0.449, 0.9353, 0.2033], ["H", 0.5485, 0.7691, 0.214], ["H", 0.412, 0.2185, 0.212], ["H", 0.5722, 0.9521, 0.9192], ["H", 0.4111, 0.8611, 0.9087], ["H", 0.8957, 0.1022, 0.8927], ["H", 0.0467, 0.0139, 0.8666]]}, "definitions": "The barrier for holes is the channel's valence edge less the insulator's, and that for electrons is the insulator's conduction edge less the channel's. By our own rule, the glass's valence edge passes over one filled level for every 20 anions, which in oxides usually puts it 0.2 to 0.7 eV under the highest, and with nitrogen can put it further. Its conduction edge passes over up to as many empty levels that are spread over fewer than ten atoms.", "run_times": ["r²SCAN and HSE06 on the channel in our DFT code, 2 runs (3 to 12 atoms): 8 to 30 s each on 16 vCPUs (AMD EPYC, Intel Xeon).", "melt, quench and vibrations of the glass with PET-MAD, 6 runs (112 atoms): 2,626 to 3,510 s each on 4 vCPUs (AMD EPYC).", "r²SCAN relaxation of the glass in our DFT code, 6 runs (112 atoms): 91 to 248 s each on 16 vCPUs (AMD EPYC, Intel Xeon).", "levels of the glass in our DFT code, once with HSE06 and twice with dielectric-dependent PBE0, 6 runs (112 atoms): 170 to 353 s each on 16 vCPUs (AMD EPYC, Intel Xeon).", "melt and quench of the film with PET-MAD, 16 runs (138 atoms): 815 to 1,371 s each on 4 vCPUs (Intel Xeon).", "relaxation of the sheet on the film with PET-MAD and D3, 16 runs (174 atoms): 247 to 867 s each on 4 vCPUs (AMD EPYC, Intel Xeon).", "r²SCAN+rVV10 relaxation of the stack in our DFT code, 16 runs (174 atoms): 50 to 108 s each on 16 vCPUs (AMD EPYC, Intel Xeon)."]}